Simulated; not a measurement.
{"material": "AlN/In₀.₀₆₂₅Al₀.₆₈₇₅Ga₀.₂₅N on AlN(0001)", "family": "junctions of wurtzite nitrides and oxides", "design": {"substrate": "AlN", "face": "0001", "first": "AlN", "second": "In0.0625Al0.6875Ga0.25N"}, "junction": "AlN/In₀.₀₆₂₅Al₀.₆₈₇₅Ga₀.₂₅N on AlN(0001)", "substrate": "AlN", "face": "0001", "method": "VASP. Each layer is strained to the substrate's lattice and relaxed in r²SCAN+rVV10. Its band edges are HSE06's, plus the shift that spin–orbit coupling gives the valence edge in r²SCAN. A superlattice of the two, relaxed in r²SCAN, lines them up. An alloy's conduction edge is the centre of its lowest unfolded valley.", "check_against_measurements": {"summary": "Against ten measured wurtzite junctions, all with GaN or ZnO as one side, changes in the barrier for holes were worse than predicting none. That comes from ScAlN on GaN, which missed a second-hand value (Jin et al., 2020, as quoted by Lonergan et al., 2026) by 0.79 eV. Our DFT code gives the same barrier within 0.01, and the cause is unchecked. Scandium was left out of these rules after that was seen. The other nine missed by 0.07 on average, where their measured barriers average only 0.11 and none is over 0.25, so they miss the bar too. Of four barriers for electrons, two came out at about half the measured value, and one at over twice it. Larger barriers are unchecked, and the gaps weren't scored.", "properties": {"barrier for electrons": {"bar": "missed, with only four measured junctions against the six needed, which were 0.18 eV off on barriers that average 0.33", "least_change_taken_as_resolved": "0.35 eV"}, "barrier for holes": {"bar": "missed, with an error in a change of 0.25 eV, or 0.09 without one junction with scandium, where predicting no change has 0.17 and the bar is half of that", "least_change_taken_as_resolved": "0.35 eV"}}, "failed": {"barrier for holes, counting one junction with scandium, which was then left out of the family": "an error in a change of 0.25 eV, against a bar of 0.09 and 0.17 for predicting no change"}}, "limits": "The atoms are at rest and the interfaces abrupt. Each layer is taken as coherent and uniform, whether or not it could be grown so. This method's gaps are mostly too small, by up to about 0.3 eV in cubic III–V compounds, 0.5 in cubic II–VI ones and 0.9 in ZnO, so it can close a narrow gap that is really open. On this polar face the layers' polarisation gives them fields. The barriers are the steps at the interfaces, without those. An alloy's small cell can split its top valence bands without any strain, which lifts its valence edge. The small cell also mixes the valleys, so the conduction edge can lie 0.3 eV above the cell's lowest level, and is then uncertain by about 0.1. The line-up is the mean over two cuts of the alloy's cell, of which the first is shown.", "definition": "A barrier is the step in energy that a carrier meets in passing from the first layer into the second, as the mean of the superlattice's two interfaces. For electrons it is the second layer's conduction edge less the first's, and for holes the first layer's valence edge less the second's.", "barriers_eV": {"HSE06": {"electrons": -0.859, "holes": -0.477}, "HSE06 with spin–orbit coupling": {"electrons": -0.859, "holes": -0.476}}, "alignment_as_calculated": "of type I, with both carriers in the second layer", "fields_along_0001_in_the_superlattices_layers_MV_per_cm": [3.6, -3.1], "first_layer": {"material": "AlN", "cell": "four atoms", "unstrained_a_by_Vegards_law_A": 3.102, "mean_strain_in_plane_percent": 0.0, "strain_along_growth_axis_percent": 0.0, "mean_tensile_stress_in_plane_GPa": 0.0, "mean_bond_lengths_A": {"Al–N": 1.888}, "band_gap_eV": {"HSE06": 5.637, "HSE06 with spin–orbit coupling": 5.636}, "HSE06_valleys_above_conduction_edge_eV": {"Γ": [-0.0], "U": [0.67, 0.67, 0.67], "K": [0.71], "M": [1.55, 1.55, 1.55]}, "r2SCAN_splitting_of_top_two_valence_bands_eV": 0.223, "structure_before_relaxing": {"cell_A": [[3.102, 0.0, 0.0], [-1.551, 2.686, 0.0], [0.0, 0.0, 4.97]], "symbols": ["Al", "N", "Al", "N"], "positions_A": [[-0.0, 1.791, 1.242], [-0.0, 1.791, 3.106], [1.551, 0.895, 3.728], [1.551, 0.895, 0.621]]}, "structure_after_relaxing": {"cell_A": [[3.102, 0.0, 0.0], [-1.551, 2.686, 0.0], [0.0, 0.0, 4.97]], "symbols": ["Al", "N", "Al", "N"], "positions_A": [[0.0, 1.791, 1.226], [-0.0, 1.791, 3.123], [1.551, 0.895, 3.711], [1.551, 0.895, 0.638]]}}, "second_layer": {"material": "In0.0625Al0.6875Ga0.25N", "cell": "one special quasirandom structure of 32 atoms", "unstrained_a_by_Vegards_law_A": 3.149, "mean_strain_in_plane_percent": -1.49, "strain_along_growth_axis_percent": 1.04, "mean_tensile_stress_in_plane_GPa": -6.9, "mean_bond_lengths_A": {"Al–N": 1.883, "Ga–N": 1.936, "In–N": 2.075}, "band_gap_eV": {"HSE06": 4.301, "HSE06 with spin–orbit coupling": 4.302}, "HSE06_valleys_above_conduction_edge_eV": {"Γ": [0.0], "U": [1.29, 1.33, 1.29], "K": [1.55], "M": [2.2, 2.27, 2.21]}, "r2SCAN_splitting_of_top_two_valence_bands_by_strain_and_the_cells_low_symmetry_eV": 0.177, "structure_before_relaxing": {"cell_A": [[6.204, 0.0, 0.0], [-3.102, 5.373, 0.0], [0.0, 0.0, 10.23]], "symbols": ["In", "N", "Al", "N", "Al", "N", "Ga", "N", "Al", "N", "Ga", "N", "Al", "N", "Al", "N", "Ga", "N", "Al", "N", "Al", "N", "Al", "N", "Al", "N", "Ga", "N", "Al", "N", "Al", "N"], "positions_A": [[-0.0, 1.791, 1.279], [-0.0, 1.791, 3.197], [1.551, 0.895, 3.836], [1.551, 0.895, 0.639], [-0.0, 1.791, 6.394], [-0.0, 1.791, 8.312], [1.551, 0.895, 8.951], [1.551, 0.895, 5.754], [-1.551, 4.477, 1.279], [-1.551, 4.477, 3.197], [-0.0, 3.582, 3.836], [-0.0, 3.582, 0.639], [-1.551, 4.477, 6.394], [-1.551, 4.477, 8.312], [-0.0, 3.582, 8.951], [-0.0, 3.582, 5.754], [3.102, 1.791, 1.279], [3.102, 1.791, 3.197], [4.653, 0.895, 3.836], [4.653, 0.895, 0.639], [3.102, 1.791, 6.394], [3.102, 1.791, 8.312], [4.653, 0.895, 8.951], [4.653, 0.895, 5.754], [1.551, 4.477, 1.279], [1.551, 4.477, 3.197], [3.102, 3.582, 3.836], [3.102, 3.582, 0.639], [1.551, 4.477, 6.394], [1.551, 4.477, 8.312], [3.102, 3.582, 8.951], [3.102, 3.582, 5.754]]}, "structure_after_relaxing": {"cell_A": [[6.204, 0.0, 0.0], [-3.102, 5.373, 0.0], [0.0, 0.0, 10.243]], "symbols": ["In", "N", "Al", "N", "Al", "N", "Ga", "N", "Al", "N", "Ga", "N", "Al", "N", "Al", "N", "Ga", "N", "Al", "N", "Al", "N", "Al", "N", "Al", "N", "Ga", "N", "Al", "N", "Al", "N"], "positions_A": [[-0.011, 1.793, 1.33], [-0.0, 1.753, 3.436], [1.569, 0.879, 3.905], [1.636, 0.811, 0.587], [-0.002, 1.784, 6.39], [-0.034, 1.812, 8.297], [1.562, 0.891, 8.911], [1.563, 0.883, 5.802], [-1.541, 4.476, 1.247], [-1.546, 4.52, 3.161], [0.003, 3.615, 3.897], [-0.002, 3.712, 0.554], [-1.556, 4.473, 6.417], [-1.561, 4.432, 8.292], [0.0, 3.597, 8.913], [0.003, 3.594, 5.844], [3.11, 1.782, 1.273], [3.105, 1.748, 3.249], [4.638, 0.878, 3.906], [4.566, 0.81, 0.523], [3.105, 1.793, 6.402], [3.136, 1.824, 8.285], [4.642, 0.889, 8.9], [4.642, 0.88, 5.798], [1.539, 4.485, 1.231], [1.547, 4.524, 3.149], [3.1, 3.592, 3.842], [3.102, 3.618, 0.622], [1.557, 4.476, 6.426], [1.56, 4.471, 8.31], [3.101, 3.584, 8.945], [3.1, 3.586, 5.802]]}}, "superlattice_before_relaxing": {"cell_A": [[6.204, 0.0, 0.0], [-3.102, 5.373, 0.0], [0.0, 0.0, 30.275]], "symbols": ["Al", "N", "Al", "N", "Al", "N", "Al", "N", "Al", "N", "Al", "N", "Al", "N", "Al", "N", "Al", "N", "Al", "N", "Al", "N", "Al", "N", "Al", "N", "Al", "N", "Al", "N", "Al", "N", "Al", "N", "Al", "N", "Al", "N", "Al", "N", "Al", "N", "Al", "N", "Al", "N", "Al", "N", "In", "N", "Al", "N", "Al", "N", "Ga", "N", "Al", "N", "Ga", "N", "Al", "N", "Al", "N", "Ga", "N", "Al", "N", "Al", "N", "Al", "N", "Al", "N", "Ga", "N", "Al", "N", "Al", "N", "In", "N", "Al", "N", "Al", "N", "Ga", "N", "Ga", "N", "Al", "N", "Al", "N", "Ga", "N"], "positions_A": [[-0.0, 1.791, 1.226], [-0.0, 1.791, 3.123], [1.551, 0.895, 3.711], [1.551, 0.895, 0.638], [-0.0, 1.791, 6.196], [-0.0, 1.791, 8.093], [1.551, 0.895, 8.681], [1.551, 0.895, 5.608], [-0.0, 1.791, 11.166], [-0.0, 1.791, 13.063], [1.551, 0.895, 13.651], [1.551, 0.895, 10.578], [-1.551, 4.477, 1.226], [-1.551, 4.477, 3.123], [-0.0, 3.582, 3.711], [-0.0, 3.582, 0.638], [-1.551, 4.477, 6.196], [-1.551, 4.477, 8.093], [-0.0, 3.582, 8.681], [-0.0, 3.582, 5.608], [-1.551, 4.477, 11.166], [-1.551, 4.477, 13.063], [-0.0, 3.582, 13.651], [-0.0, 3.582, 10.578], [3.102, 1.791, 1.226], [3.102, 1.791, 3.123], [4.653, 0.895, 3.711], [4.653, 0.895, 0.638], [3.102, 1.791, 6.196], [3.102, 1.791, 8.093], [4.653, 0.895, 8.681], [4.653, 0.895, 5.608], [3.102, 1.791, 11.166], [3.102, 1.791, 13.063], [4.653, 0.895, 13.651], [4.653, 0.895, 10.578], [1.551, 4.477, 1.226], [1.551, 4.477, 3.123], [3.102, 3.582, 3.711], [3.102, 3.582, 0.638], [1.551, 4.477, 6.196], [1.551, 4.477, 8.093], [3.102, 3.582, 8.681], [3.102, 3.582, 5.608], [1.551, 4.477, 11.166], [1.551, 4.477, 13.063], [3.102, 3.582, 13.651], [3.102, 3.582, 10.578], [-0.011, 1.793, 16.24], [-0.0, 1.753, 18.347], [1.569, 0.879, 18.816], [1.636, 0.811, 15.498], [-0.002, 1.784, 21.301], [-0.034, 1.812, 23.207], [1.562, 0.891, 23.821], [1.563, 0.883, 20.712], [-1.541, 4.476, 16.158], [-1.546, 4.52, 18.072], [0.003, 3.615, 18.808], [-0.002, 3.712, 15.465], [-1.556, 4.473, 21.327], [-1.561, 4.432, 23.203], [0.0, 3.597, 23.824], [0.003, 3.594, 20.755], [3.11, 1.782, 16.183], [3.105, 1.748, 18.16], [4.638, 0.878, 18.817], [4.566, 0.81, 15.433], [3.105, 1.793, 21.313], [3.136, 1.824, 23.196], [4.642, 0.889, 23.811], [4.642, 0.88, 20.708], [1.539, 4.485, 16.141], [1.547, 4.524, 18.059], [3.1, 3.592, 18.752], [3.102, 3.618, 15.532], [1.557, 4.476, 21.336], [1.56, 4.471, 23.221], [3.101, 3.584, 23.856], [3.1, 3.586, 20.713], [-0.011, 1.793, 26.484], [-0.0, 1.753, 28.59], [1.569, 0.879, 29.059], [1.636, 0.811, 25.741], [-1.541, 4.476, 26.401], [-1.546, 4.52, 28.315], [0.003, 3.615, 29.051], [-0.002, 3.712, 25.708], [3.11, 1.782, 26.427], [3.105, 1.748, 28.403], [4.638, 0.878, 29.06], [4.566, 0.81, 25.676], [1.539, 4.485, 26.384], [1.547, 4.524, 28.303], [3.1, 3.592, 28.995], [3.102, 3.618, 25.776]]}, "superlattice_after_relaxing": {"cell_A": [[6.204, 0.0, 0.0], [-3.102, 5.373, 0.0], [0.0, 0.0, 30.275]], "symbols": ["Al", "N", "Al", "N", "Al", "N", "Al", "N", "Al", "N", "Al", "N", "Al", "N", "Al", "N", "Al", "N", "Al", "N", "Al", "N", "Al", "N", "Al", "N", "Al", "N", "Al", "N", "Al", "N", "Al", "N", "Al", "N", "Al", "N", "Al", "N", "Al", "N", "Al", "N", "Al", "N", "Al", "N", "In", "N", "Al", "N", "Al", "N", "Ga", "N", "Al", "N", "Ga", "N", "Al", "N", "Al", "N", "Ga", "N", "Al", "N", "Al", "N", "Al", "N", "Al", "N", "Ga", "N", "Al", "N", "Al", "N", "In", "N", "Al", "N", "Al", "N", "Ga", "N", "Ga", "N", "Al", "N", "Al", "N", "Ga", "N"], "positions_A": [[0.002, 1.777, 1.215], [0.001, 1.785, 3.113], [1.55, 0.895, 3.722], [1.565, 0.879, 0.638], [0.0, 1.789, 6.202], [0.0, 1.791, 8.086], [1.55, 0.896, 8.68], [1.551, 0.895, 5.607], [-0.0, 1.795, 11.169], [-0.0, 1.798, 13.065], [1.564, 0.89, 13.619], [1.549, 0.898, 10.568], [-1.552, 4.477, 1.259], [-1.553, 4.475, 3.14], [0.0, 3.574, 3.719], [0.002, 3.592, 0.692], [-1.549, 4.477, 6.199], [-1.55, 4.479, 8.084], [0.0, 3.581, 8.678], [0.0, 3.578, 5.606], [-1.555, 4.475, 11.151], [-1.558, 4.473, 13.033], [-0.0, 3.603, 13.637], [-0.0, 3.582, 10.564], [3.103, 1.783, 1.242], [3.103, 1.789, 3.129], [4.656, 0.895, 3.722], [4.641, 0.878, 0.642], [3.102, 1.788, 6.201], [3.102, 1.789, 8.086], [4.654, 0.896, 8.681], [4.654, 0.895, 5.607], [3.102, 1.799, 11.152], [3.101, 1.805, 13.036], [4.639, 0.89, 13.619], [4.654, 0.898, 10.568], [1.554, 4.477, 1.262], [1.554, 4.475, 3.141], [3.103, 3.578, 3.729], [3.102, 3.582, 0.664], [1.55, 4.477, 6.199], [1.55, 4.479, 8.084], [3.102, 3.582, 8.671], [3.102, 3.579, 5.613], [1.554, 4.475, 11.151], [1.557, 4.473, 13.033], [3.102, 3.587, 13.654], [3.102, 3.584, 10.552], [-0.001, 1.789, 16.256], [0.0, 1.755, 18.366], [1.567, 0.882, 18.832], [1.637, 0.81, 15.482], [-0.004, 1.786, 21.303], [-0.035, 1.813, 23.209], [1.561, 0.892, 23.813], [1.562, 0.885, 20.727], [-1.542, 4.486, 16.178], [-1.548, 4.527, 18.093], [0.001, 3.617, 18.819], [-0.001, 3.716, 15.515], [-1.557, 4.474, 21.33], [-1.562, 4.433, 23.204], [0.0, 3.598, 23.814], [0.001, 3.596, 20.767], [3.101, 1.781, 16.201], [3.101, 1.749, 18.181], [4.636, 0.881, 18.828], [4.566, 0.81, 15.481], [3.104, 1.795, 21.315], [3.136, 1.825, 23.197], [4.641, 0.889, 23.801], [4.641, 0.882, 20.72], [1.541, 4.486, 16.177], [1.548, 4.526, 18.09], [3.101, 3.594, 18.766], [3.102, 3.621, 15.573], [1.556, 4.477, 21.337], [1.56, 4.472, 23.22], [3.101, 3.585, 23.844], [3.1, 3.587, 20.726], [-0.012, 1.795, 26.461], [0.0, 1.752, 28.568], [1.57, 0.877, 29.022], [1.636, 0.81, 25.733], [-1.542, 4.475, 26.38], [-1.547, 4.516, 28.293], [0.003, 3.614, 29.022], [-0.001, 3.714, 25.698], [3.11, 1.784, 26.405], [3.106, 1.748, 28.382], [4.637, 0.877, 29.028], [4.566, 0.809, 25.667], [1.54, 4.484, 26.367], [1.549, 4.522, 28.285], [3.102, 3.59, 28.973], [3.102, 3.619, 25.764]]}, "run_times": ["r²SCAN+rVV10 relaxation of a strained layer in VASP, 2 runs (4 to 32 atoms): 98 to 1,089 s each on 16 vCPUs (Intel Xeon).", "r²SCAN and HSE06 levels of a strained layer in VASP, 2 runs (4 to 32 atoms): 66 to 1,578 s each on 16 vCPUs (AMD EPYC).", "r²SCAN levels of a strained layer, without and with spin–orbit coupling, in VASP, 2 runs (4 to 32 atoms): 37 to 666 s each on 16 vCPUs (AMD EPYC, Intel Xeon).", "r²SCAN relaxation of the superlattice in VASP, 2 runs (96 atoms): 755 to 1,247 s each on 60 vCPUs (AMD EPYC, Intel Xeon)."]}